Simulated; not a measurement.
{"formula": "Zr2Ni2GaBi", "space_group": "I-42d", "property": "Raman spectrum", "method": {"name": "harmonic modes at Γ, from force constants, Born charges and Raman tensors by perturbation theory in r²SCAN, with Placzek's formula for a powder's areas at 532 nm and 300 K, off resonance", "program": "The DFT code, with our own scripts for the modes, their symmetries and their areas", "known_error": "In our tests on 40 insulators, half of 110 measured Raman lines were met within 1.4%, and nine in ten within 7%."}, "notes": ["Strongest means of largest area. Widths aren't calculated, and a narrow line may stand taller.", "Only a few kinds of bond are examined in naming a mode's motion, so it may also stretch others.", "The vibrations are calculated without spin–orbit coupling, which can shift them with such heavy atoms.", "Stability away from Γ wasn't calculated.", "The remaining notes are on the crystal's structure and ground state.", "In an intermetallic compound, boride, carbide or silicide of a transition metal, the gap in r²SCAN can be too wide as well as too narrow."], "caution": "Some of these results are doubtful; see the notes after them.", "values": {"lines_allowed_by_symmetry": 20, "strongest_line_cm-1": null, "strongest_line_percent_of_area": null, "strongest_line_efficiency_1e-9_per_cm_per_sr": null, "total_efficiency_1e-9_per_cm_per_sr": null, "lines": [{"frequency_cm-1": 84, "symmetry": "B1", "area_percent_of_strongest": null, "kinetic_energy_and_motion": "Bi 69%, Zr 24%"}, {"frequency_cm-1": 85, "symmetry": "E", "area_percent_of_strongest": null, "kinetic_energy_and_motion": "Bi 66%, Zr 26%"}, {"frequency_cm-1": 103, "symmetry": "E", "area_percent_of_strongest": null, "kinetic_energy_and_motion": "Zr 40%, Bi 40%, Ga 19%"}, {"frequency_cm-1": 117, "symmetry": "E", "area_percent_of_strongest": null, "kinetic_energy_and_motion": "Zr 45%, Ga 43%"}, {"frequency_cm-1": 129, "symmetry": "B2", "area_percent_of_strongest": null, "kinetic_energy_and_motion": "Bi 57%, Ga 17%"}, {"frequency_cm-1": 151, "symmetry": "B1", "area_percent_of_strongest": null, "kinetic_energy_and_motion": "Ga 52%, Zr 25%, Bi 20%"}, {"frequency_cm-1": 160, "symmetry": "E", "area_percent_of_strongest": null, "kinetic_energy_and_motion": "Ni 67%, Ga 15%"}, {"frequency_cm-1": 171, "symmetry": "E", "area_percent_of_strongest": null, "kinetic_energy_and_motion": "Ni 59%, Zr 30%"}, {"frequency_cm-1": 177, "symmetry": "A1", "area_percent_of_strongest": null, "kinetic_energy_and_motion": "Zr 78%, Ni 22%"}, {"frequency_cm-1": 184, "symmetry": "E", "area_percent_of_strongest": null, "kinetic_energy_and_motion": "Ga 56%, Zr 26%"}, {"frequency_cm-1": 200, "symmetry": "B2", "area_percent_of_strongest": null, "kinetic_energy_and_motion": "Ni 74%, Zr 22%"}, {"frequency_cm-1": 201, "symmetry": "B2", "area_percent_of_strongest": null, "kinetic_energy_and_motion": "Ga 68%"}, {"frequency_cm-1": 203, "symmetry": "E", "area_percent_of_strongest": null, "kinetic_energy_and_motion": "Zr 41%, Ga 31%, Ni 26%"}, {"frequency_cm-1": 206, "symmetry": "A1", "area_percent_of_strongest": null, "kinetic_energy_and_motion": "Ni 78%, Zr 22%"}, {"frequency_cm-1": 211, "symmetry": "B1", "area_percent_of_strongest": null, "kinetic_energy_and_motion": "Ni 62%, Zr 17%; stretches Ni–Bi"}, {"frequency_cm-1": 211, "symmetry": "E", "area_percent_of_strongest": null, "kinetic_energy_and_motion": "Zr 46%, Ni 32%, Bi 19%"}, {"frequency_cm-1": 233, "symmetry": "B1", "area_percent_of_strongest": null, "kinetic_energy_and_motion": "Zr 34%, Ga 33%, Ni 32%"}, {"frequency_cm-1": 236, "symmetry": "E", "area_percent_of_strongest": null, "kinetic_energy_and_motion": "Zr 56%, Ni 32%"}, {"frequency_cm-1": 242, "symmetry": "E", "area_percent_of_strongest": null, "kinetic_energy_and_motion": "Ni 47%, Zr 44%; stretches Ni–Bi"}, {"frequency_cm-1": 242, "symmetry": "B2", "area_percent_of_strongest": null, "kinetic_energy_and_motion": "Ni 76%, Zr 20%; stretches Ni–Bi"}], "optical_modes_by_where_symmetry_allows_them": {"Raman": "2A1 + 4B1", "Raman and infrared": "4B2 + 10E", "neither Raman nor infrared": "3A2"}, "mean_electronic_permittivity": 20.48}, "structure": {"cell": {"a": 6.074, "c": 12.105}, "sites": [["Zr", "8c", 0, 0, 0.2413], ["Ni", "8d", 0.2399, 0.25, 0.125], ["Ga", "4a", 0, 0, 0], ["Bi", "4b", 0, 0, 0.5]], "relaxed_in": "r²SCAN", "starting_structure": "a calculated one from the Open Quantum Materials Database"}, "ground_state": {"method": "r²SCAN", "program": "dft", "energy_above_hull_meV_per_atom": 0, "magnetic_order": "none"}, "notes_on_the_results": {"notes": ["In r²SCAN the least direct gap is only 0.63 eV, under our limit of 0.7 eV, below which a response of third order depends strongly on the gap, and may not be converged. So the lines' areas are unsettled, and nothing that rests on them counts as a value.", "By the unsettled areas, the line of largest area, at 177 cm⁻¹ and of symmetry A1, has an efficiency of 2332 × 10⁻⁹ per cm and steradian, and 25% of the area of all the transverse lines. Together, they have 9325 × 10⁻⁹ per cm and steradian.", "In the vibration at 177 cm⁻¹, with the largest move of an atom taken as 0.1 Å, the first-order changes of length include −0.02 to +0.02 Å for Zr–Ni (2.53 to 2.72 Å long), +0.04 Å for Ni–Ga (2.59 Å long) and −0.04 Å for Ni–Bi (2.66 Å long).", "With a least direct gap of only 0.63 eV in r²SCAN, the Raman strengths are rough, and in our test a gap of 1.2 eV gave ZnO the wrong strongest line. They grow fast as a gap narrows, so any error in the gap shows in them, and a laser of 2.33 eV that is near the real gap, or above it, gives other strengths, by resonance.", "Polar modes are given at their transverse frequencies, with only the Raman area that is scattered within about 15 cm⁻¹ of those. Their longitudinal and oblique waves scatter at other frequencies, up to 261 cm⁻¹, and are left out of the lines, the total and the shares."]}, "run_times": {"this_property": ["r²SCAN DFPT Γ-point phonons, permittivity and Born charges with their ground state (12 atoms, 200 k-points, further k-points of its own for the field's response): 1.7 min on 16 vCPUs (AMD EPYC).", "r²SCAN DFPT Raman tensors and χ⁽²⁾ with their ground state (12 atoms, 4×4×4 k-mesh, 7×7×7 k-mesh for the density and further k-points of its own for the field's response): 8.5 min on 16 vCPUs (Intel Xeon).", "Together these used 2.7 vCPU-hours."]}}